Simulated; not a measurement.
{"formula": "Nb2O5", "space_group": "C2/c", "property": "point defect", "of": {"defect": "interstitial H"}, "method": {"name": "r²SCAN supercell at one k-point, searched from several starting structures in PBEsol, corrected for its size, and set against HSE06's band edges, with the energies of the states that are stable or nearly so from a larger supercell of 168 atoms", "program": "VASP 6.6.1, with our DFT code for the band edges and the permittivity, and pydefect 0.10.1 for the correction", "known_error": "This sort of defect wasn't checked systematically, but donors' levels deeper than 0.1 eV were 0.4 eV from measured ones on average, and anion vacancies' 0.6 eV; formation energies were 0.5 eV off for Schottky and Frenkel pairs, nearly all in halides, and a like calculation of neutral oxygen vacancies was 0.8 eV off; those tests had no larger supercell."}, "notes": ["Charges from +1 to −1 were calculated, in a supercell of 70 atoms whose images lie 9.7 Å apart. There, at one mean-value k-point, away from Γ, VASP relaxed 22 defect structures with PBEsol, and then, with r²SCAN, the best at each charge that the defect held. A relaxation stops, often at its first step in the second functional, once it is predicted to gain under 4 meV more in the first or 8 meV in the second, and that gain is counted. One that runs out of steps may have up to 50 meV left. The size correction (after Kumagai and Oba) uses a static permittivity of 17 to 58 by axis.", "Only its likeliest places were calculated, so a lower one may have been missed. Only the nearest neighbours are listed, so longer bonds may be left out. In such a compound of Nb, HSE06's gap may be too wide as well as too narrow, and the levels' depths err with it. The edges' error also passes into the formation energies of charged states, and of those with a shallow or localised carrier.", "The remaining notes are on the crystal's structure and ground state.", "In a wide-gap oxide of Ti, V, Nb, Ta, Mo or W, the gap in r²SCAN is typically 0 to 15% below the measured edge of absorption, by our tests."], "values": {"host_band_gap_eV": 4.07, "stable_charges": [1, 0], "further_charges_may_be_stable": true, "transition_levels": [{"charges": "+1/0", "above_valence_band_eV": 3.62, "below_conduction_band_eV": 0.45, "kind": "electron localised at the defect"}], "formation_energy_with_fermi_level_at_valence_band_top_eV": {"+1": -2.53, "0": 1.1}, "formation_energy_with_fermi_level_in_mid_gap_eV": -0.49, "growth_for_these_energies": {"favours_the_defect": "most", "chemical_potentials_from_elements_at_0_K_eV": {"H": -0.71}, "in_equilibrium_with": ["H₂ gas at 1000 K and 1 bar"]}, "unpaired_electrons": {"+1": 0, "0": 1}, "capture_of_a_carrier": {"charge_before": 0, "captures": "hole", "zero_phonon_line_eV": 3.62, "relaxation_energy_eV": 0.6, "mean_phonon_energy_meV": 92, "huang_rhys_factor": 6.5, "classical_barrier_to_nonradiative_capture_eV": 3.81, "emission_peak_if_radiative_eV": 3.02, "emission_width_at_300_K_eV": 0.57}}, "structure": {"cell": {"a": 12.795, "b": 4.893, "c": 5.579, "beta": 104.56}, "sites": [["Nb", "8f", 0.1403, 0.2423, 0.251], ["O", "4e", 0, 0.1058, 0.25], ["O", "8f", 0.1099, 0.4453, 0.9733], ["O", "8f", 0.2055, 0.07, 0.6281]], "relaxed_in": "r²SCAN", "starting_structure": "a measured one from the Crystallography Open Database"}, "ground_state": {"method": "r²SCAN", "program": "our DFT code", "energy_above_hull_meV_per_atom": 0, "magnetic_order": "none"}, "notes_on_the_results": {"notes": ["Aligned by the mean electrostatic potential, HSE06's valence-band top lies 0.70 eV below r²SCAN's, and its conduction-band bottom 0.35 eV above r²SCAN's, whose gap is 3.02 eV with the supercell's settings. Unless it is said below, a deep level stays put while those edges move, so its depth changes by that edge's shift.", "With r²SCAN, VASP also relaxed the states that are stable or nearly so in a larger supercell, of 168 atoms whose images lie 12.8 Å apart, and corrected them likewise. That changed their energies by −0.01 eV at +1, 0.00 eV at 0 and −0.04 eV at 0 with the electron trapped. The results include those changes, while the structures, the relaxation that follows a capture and any other state's energy are the first cell's. Counting from the valence-band top, the first cell alone gave (+1/0) at 3.66 eV.", "At the level (+1/0) the electron is localised on a single Nb (one with 6 O neighbours). Its energy is taken from the orbital that it fills, in the distorted cell with that orbital empty, since r²SCAN would spread it out, and moves with the conduction-band bottom from r²SCAN to HSE06. It isn't known whether the defect can turn negative, since no starting structure put a second electron into the first one's distortion.", "At a charge of +1, it has 1 O at 1.04 Å. At a charge of 0 the defect has the localised electron. 60% of its orbital is on one Nb, with 11% on another Nb nearby. The first Nb's 6 bonds to O, of 1.89 to 2.10 Å, lengthen by between 0.00 and 0.08 Å. Farther out, one H at 2.41 Å moves most, by 0.17 Å.", "At a charge of 0 the defect can capture a hole from the valence-band top, which frees 3.62 eV. The atoms then move, by 1.2 amu^½ Å in mass-weighted distance, and give 0.60 eV to phonons, so the emission peaks at 3.02 eV. Of that relaxation, 0.27 eV is the correction for the cell's size, mostly for the ions' polarisation beyond it. The motion and its forces are only those within the cell. By the forces that set off that motion, the phonons' mean energy is 92 meV, and so the Huang–Rhys factor is 6.5. That makes the band 0.55 eV wide at half its height in the cold, and 0.57 eV at 300 K. The two states' parabolas cross 3.8 eV up, which is the classical barrier to capture without light. Any error in HSE06's gap passes into these energies. Stiff modes rule the phonons' mean energy, so the Huang–Rhys factor is a lower bound. The hole is taken from its band's edge, though by this method it first traps itself in this crystal, by 0.43 eV, which would lower the zero-phonon line by as much. In our tests in GaN, this method's emission peaks were 0.15 to 0.9 eV too low.", "H₂ is taken as no richer than at 1000 K and 1 bar, and all else is at 0 K. Steam and hydrogen's other gaseous compounds are counted only as solids at 0 K, so in a crystal that hydrogen reduces easily the true formation energy is higher. With the Fermi level less than 2.53 eV above the valence-band top its energy is below zero, so it would form until it had pushed the Fermi level back."]}, "run_times": {"this_property": ["Our DFT code, r²SCAN single point (14 atoms, 60 k-points): 4 s on 4 vCPUs (AMD EPYC).", "Our DFT code, HSE06 single point with band energies (14 atoms, 36 k-points, bands at 7 k-points): 54 s on 16 vCPUs (AMD EPYC).", "Our DFT code, r²SCAN single point with band energies (14 atoms, 120 k-points, bands at 4 k-points): 5 s on 4 vCPUs (AMD EPYC).", "Our DFT code, r²SCAN DFPT Γ-point phonons, permittivity and Born charges with their ground state (14 atoms, 60 k-points, 60-point k-mesh for the density and further k-points of its own for the field's response): 16 s on 16 vCPUs (AMD EPYC).", "pydefect, finite-size charge corrections, 30 runs: 2 to 4 s each on 4 vCPUs, summing to 67 s.", "Its runs, timed or not, include those on the perfect crystal, and any on an element, but not those behind its hull of competing phases."]}}